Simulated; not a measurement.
{"formula": "Ta3Nb3Ir2", "space_group": "R32", "property": "plasma frequency and Fermi velocity", "method": {"name": "r²SCAN", "program": "The DFT code and BoltzTraP2 26.3.1", "known_error": "In our tests on 28 metals, its plasma frequencies missed the measured ones by 13% in the median and were mostly too high, most of all in the magnets Fe and FeSn, at 1.7 and 2.6 times the measured."}, "notes": ["BoltzTraP2 interpolated the bands from 170 irreducible k-points. The sums over the Fermi surface are at 300 K, without spin–orbit coupling. The plasma frequency is Drude's, unscreened. All electrons are taken to have one mean free path λ, which isn't calculated. Correlations that make electrons heavier are left out."], "structure": {"cell": {"a": 7.277, "c": 8.912}, "sites": [["Ta", "9d", 0.7503, 0, 0], ["Nb", "9e", 0.2503, 0, 0.5], ["Ir", "6c", 0, 0, 0.2482]], "relaxed_in": "r²SCAN", "starting_structure": "a calculated one from the Open Quantum Materials Database"}, "values": {"plasma_frequency_eV": 3.85, "rms_fermi_velocity_1e5_m_per_s": 5.03, "resistivity_times_mean_free_path_1e-16_ohm_m2": 17.3}, "ground_state": {"method": "r²SCAN", "program": "dft", "energy_above_hull_meV_per_atom": 1, "magnetic_order": "none"}, "notes_on_the_results": {"notes": ["On their own k-mesh, these sums have 0.38 states per eV and atom at the Fermi level.", "The resistivity times λ is 17.3 × 10⁻¹⁶ Ω m² in the ab plane and 17.2 along c, with a harmonic mean of 17.3."]}, "run_times": {"this_property": ["r²SCAN single point with band energies (8 atoms, 500 k-points, bands at 85 k-points): 21 s on 4 vCPUs (AMD EPYC).", "r²SCAN single point with band energies, 2 runs (8 atoms, 500 k-points): 11 s (bands at 170 k-points) and 21 s (bands at 320 k-points) on 16 vCPUs (AMD EPYC).", "BoltzTraP2, band interpolation and Boltzmann transport, 2 runs (8 atoms, 6 bands): 6 s (85 irreducible k-points) and 6 s (170 irreducible k-points) on 4 vCPUs (AMD EPYC).", "Together these used 11 vCPU-minutes."]}}